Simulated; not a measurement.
{"formula": "W7MoSe16", "space_group": "P-6m2", "property": "core-level shift in X-ray photoemission", "of": {"line": "W 4f", "reference": "tungsten, in space group 229"}, "method": {"name": "r²SCAN without spin–orbit coupling, with a core electron taken out of one atom in a supercell of 72 atoms, and the valence electrons relaxed (ΔSCF). Our own script subtracts the reference crystal's result", "program": "VASP 6.6.1, with our DFT code and pydefect 0.10.1 for a charged supercell's images", "known_error": "In our tests on 31 lines of mostly covalent crystals with a gap and no oxygen or halogen, it missed the measured shifts by 0.3 eV on average, usually too high, and by about 0.9 in diamond, AlN and ZnS, while in ionic oxides most shifts were about 1 eV too high."}, "notes": ["The hole leaves the supercell charged. The screening part includes a correction of +0.14 eV for its periodic images, with the electrons' permittivity of 6.4 to 14.6 that our DFT code gives in r²SCAN.", "Counted from the valence band's top, as the known error's measurements of such crystals are too, a shift tells as much of that top as of the atom's charge. Counted from the Fermi level, as most spectra are, the line would lie higher by up to that top's real distance from the conduction band. The top is r²SCAN's, whose error differs between kinds of state, so a small shift between two crystals with unlike tops may be the functional's.", "The sites of W are numbered as the structure lists them, and a value without a site is the mean over its atoms.", "A positive shift is a higher binding energy than the reference's. The initial-state part is from the level's depth in the ground state, and the screening part is positive where the hole is screened less well than in the reference. Satellites, vibrations and surfaces are left out.", "The level's depth is from the crystal's own cell, and the screening part from two runs of the supercell with the same settings, with the hole and without. There the hole's atom is a species of its own, and the others may have softer PAW files.", "The reference was calculated at its measured structure."], "caution": "The crystal's structure or ground state is in some doubt; see the notes after the results.", "values": {"binding_energy_from_the_valence_band_top_eV": 31.83, "binding_energy_shift_eV": 0.43, "initial_state_part_eV": 0.35, "screening_part_eV": 0.08, "binding_energy_from_the_valence_band_top_by_site_eV": {"W1": 31.82, "W2": 31.82, "W3": 31.85}, "binding_energy_shift_by_site_eV": {"W1": 0.42, "W2": 0.42, "W3": 0.45}, "initial_state_part_by_site_eV": {"W1": 0.33, "W2": 0.33, "W3": 0.36}, "screening_part_by_site_eV": {"W1": 0.08, "W2": 0.08, "W3": 0.08}, "counted_from": "the valence band's top", "reference_counted_from": "the Fermi level"}, "structure": {"cell": {"a": 6.602, "c": 13.143}, "sites": [["W", "1a", 0, 0, 0], ["W", "3j", 0.5, 0.5, 0], ["W", "3k", 0.8327, 0.1673, 0.5], ["Mo", "1d", "1/3", "2/3", 0.5], ["Se", "2g", 0, 0, 0.3737], ["Se", "2h", "1/3", "2/3", 0.1267], ["Se", "6n", 0.5001, 0.4999, 0.3734], ["Se", "6n", 0.8333, 0.1667, 0.1267]], "relaxed_in": "r²SCAN+rVV10", "starting_structure": "an ordered model of a disordered alloy, made by putting other elements into a structure from the Materials Project or the Crystallography Open Database and relaxing it with the learned potential PET-OMat"}, "ground_state": {"method": "r²SCAN+rVV10", "program": "our DFT code", "energy_above_hull_meV_per_atom": 0, "magnetic_order": "none"}, "notes_on_the_results": {"notes": ["The remaining notes are on the crystal's structure and ground state.", "At its size, the gap in r²SCAN+rVV10 is typically 20 to 40% too narrow, by our tests, and can be under half the real one."]}, "run_times": {"this_property": ["Our DFT code, r²SCAN DFPT permittivity and Born charges with their ground state (24 atoms, 81 k-points, further k-points of its own for the field's response): 64 s on 16 vCPUs (AMD EPYC).", "pydefect, image-charge correction: 2 s on 4 vCPUs (AMD EPYC).", "Its runs, timed or not, include those on its reference."]}}